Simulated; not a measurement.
{"formula": "AgCuF3", "space_group": "C2/m", "property": "band gap and magnetic moments under pressure", "method": {"name": "r²SCAN, from cells of slightly less and more volume with the shape and atoms relaxed, at 0 K", "program": "dft", "known_error": "In our tests of r²SCAN on nine mostly stiff crystals without moments, the gap's dE/d ln V was on average 1.0 eV from the measured one and its dE/dP 7 meV per GPa, though a soft crystal's error per GPa can be many times that, and those tests say nothing of a magnet's slopes."}, "notes": ["The remaining notes are on the crystal's structure and ground state.", "r²SCAN can choose the wrong magnetic order, or give one to a crystal that really has none."], "caution": "Some of these results are doubtful; see the notes after them.", "values": {"gap_slope_with_pressure_meV_per_GPa": null, "gap_slope_with_log_volume_eV": null, "least_direct_gap_slope_with_log_volume_eV": null, "log_moment_slope_with_log_volume": 0.13, "hydrostatic_bulk_modulus_GPa": 28.3}, "structure": {"cell": {"a": 10.618, "b": 3.857, "c": 6.449, "beta": 103.38}, "sites": [["Ag", "4i", 0.1153, 0, 0.4167], ["Cu", "4i", 0.3719, 0, 0.0827], ["F", "4i", 0.14, 0, 0.9236], ["F", "4i", 0.3461, 0, 0.3602], ["F", "4i", 0.4063, 0, 0.8087]], "relaxed_in": "r²SCAN", "starting_structure": "a calculated one from the Alexandria database"}, "ground_state": {"method": "r²SCAN", "program": "dft", "energy_above_hull_meV_per_atom": 17, "band_gap_eV": 1.31, "magnetic_order": "antiferromagnetic"}, "notes_on_the_results": {"notes": ["With 2% less and more volume (steps of 0.02 in ln V), and the shape and atoms relaxed, in the same magnetic order, the pressure changes by +0.63 and −0.50 GPa, which is a bulk modulus of 28.3 GPa. Each 1% of volume changes a by 0.82%, b by −0.14% and c by −0.16%, and the angles too.", "The r²SCAN gap changes by −21 meV when squeezed and by +37 meV when stretched. Those make no single slope. The squeezed side alone gives a dE/d ln V of 1.06 eV and the stretched side 1.83, and neither counts as a result.", "The least direct gap changes by −11 meV when squeezed and by +20 meV when stretched. Those make no single slope. The squeezed side alone gives a dE/d ln V of 0.55 eV and the stretched side 1.01, and neither counts as a result.", "The integral of the spin density's size, which is 0.19 μB per atom, changes by −0.23% when squeezed and by +0.28% when stretched, so d ln m/d ln V is 0.13.", "The remaining notes are on the crystal's structure and ground state.", "The crystal lies 17 meV per atom above another structure of this formula, one from the Materials Project in space group P-1.", "Without a U, the gap in r²SCAN of a compound with moments on an open d shell can be several times too narrow."]}, "run_times": {"this_property": ["r²SCAN relaxation in a fixed cell, 11 runs (20 atoms, 175 k-points, spin-polarised): from 47 s (4 steps) to 2.4 min (5 steps) on 16 vCPUs, summing to 15 min.", "r²SCAN single point with band energies, 3 runs (20 atoms, 175 k-points, spin-polarised): from 46 s (bands at 68 k-points) to 72 s (bands at 86 k-points) on 16 vCPUs (Intel Xeon), summing to 3.0 min.", "Together these used 4.7 vCPU-hours."]}}